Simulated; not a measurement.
{"material": "amorphous SiO₂/largely crystalline HfO₂ with an oxide layer of 75% Tc and 25% Na", "family": "dipole layers between amorphous silica and largely crystalline hafnia", "design": {"dopant": "Na", "codopant": "Tc", "share": 75}, "added_cations_1e14_per_cm2": {"Na": 1.81, "Tc": 5.44}, "method": "Learned potentials made this structure. NEP89 quenched the two films, and PET-MAD relaxed them, and then, with every mass set to 25 u, melted the middle of the stack at 5000 K, held it at 3200 K for 4.5 ps, cooled it to 1400 K in 9 ps and then to 100 K, and relaxed it. r²SCAN at 500 eV (PAW, Γ point, dipole correction) then relaxed it for up to 12 steps, towards 0.12 eV/Å. Atoms tagged 0 stayed where the potentials put them, and those tagged 2 moved as one body. The undoped stacks' and crystalline oxides' values were calculated beforehand in the DFT code, with the same PAW files. A threshold shift is the vacuum step of a blank, which is the same stack with a layer of HfO₂, less this stack's. In trials with Tc alone, no chain of bonds joined the silica to the hafnia in 8 of 11 cells. The shift of such a cell is that of two separate faces with the oxide between them, and not of a bonded gate stack.", "check_against_measurements": "This method missed its check: for six elements, differences between mean shifts were 0.32 V off, where 0.25 was allowed and predicting no change gives 0.44. That supports a large change's direction, and not its size. The other quantities are unchecked. No measured shift was compared for Na. No measured shift was compared for Tc.", "limits": "There is no silicon channel, gate metal or fixed charge, and the layer was put at the interface by hand. The potentials have no explicit long-range electrostatics. PET-MAD's energies favour large dipoles more than r²SCAN's do, so it probably exaggerates differences between layers. The slab's free faces can set its gap. The melt's height is fixed by an assumed volume for each oxide, which the added thickness mostly repeats.", "note": "This is one small glass. Its step scatters from glass to glass by 0.6 to 1.2 V, depending on the layer, so only the mean of many is a prediction. A state's shares are as the DFT code divides it among the atoms, and another division would give other shares.", "zero_of_the_shifts": "The blank only adds HfO₂ to HfO₂, which should shift nothing, yet its vacuum step lies 0.26 ± 0.05 V from that of the stack with no layer, for an unknown cause. So the zero of these shifts is unsure by about that much, and those from the blank were mostly more negative than the measured ones.", "left_out_of_the_mean_because": "the gap was under 0.2 eV", "r2SCAN": {"vacuum_step_hafnia_less_silica_eV": 0.61, "slab_gap_eV": 0.031, "highest_filled_state_shares": {"O": 0.95, "Si": 0.0, "Hf": 0.04, "Tc": 0.01, "Na": 0.0}, "lowest_empty_state_shares": {"O": 0.48, "Si": 0.01, "Hf": 0.0, "Tc": 0.5, "Na": 0.0}, "threshold_shift_V": -2.228, "largest_force_left_eV_per_angstrom": 0.117, "dopants": {"Na": {"effective_coordination_number": 4.72, "oxygen_bond_angstrom": 2.4, "share_of_its_oxygens_on_Si": 0.1, "share_of_its_oxygens_on_Hf": 0.4}, "Tc": {"effective_coordination_number": 3.94, "oxygen_bond_angstrom": 1.729, "share_of_its_oxygens_on_Si": 0.12, "share_of_its_oxygens_on_Hf": 0.46}}, "Si_O_Si_bridges": 45, "oxygens_on_one_Si": 6, "O_O_bonds": 0}, "structure_from_the_learned_potentials": {"cell_angstrom": [10.5, 10.5, 32.0], "elements": "O O O O O O Si Si O Si Si O Si Si O O O Si O O O O O Si O Si O O O O O O Si O O Si Si Si O Si O O O O Si O O O Si O O Si Si Si O Si O O O Si O Si O O O Si O O O Si O O O Hf O Hf O O Hf O O O O O Hf Hf O O O O O O Hf O Hf O O O O Hf O O O O O O Hf Hf Hf Hf O O Hf O O O Hf Hf O O O Hf O O O Hf Hf Hf O Hf O O O Hf Hf O O Hf O O O O O Hf Tc O O O O Tc Tc O O Tc Na O O O O O O O Tc O Na O O Tc O O O O O O", "tags": "010010110101110000001111100001100101110110010101000011100010001111111111211221122212122212112112111122211112121122222122212122222121121112112111111111111111111111111111111111", "positions_angstrom": [[6.141, 8.973, 7.702], [10.5, 2.047, 12.284], [9.391, 1.949, 9.462], [10.166, 5.298, 6.656], [1.062, 7.68, 10.186], [6.963, 2.756, 8.815], [8.359, 3.207, 9.582], [3.173, 10.084, 13.174], [1.742, 6.793, 5.884], [4.597, 8.812, 10.858], [8.683, 5.002, 7.262], [8.504, 0.116, 11.52], [8.03, 4.731, 14.343], [5.673, 9.458, 14.365], [5.403, 3.307, 6.857], [3.148, 7.397, 8.061], [1.824, 9.548, 8.385], [3.17, 6.574, 6.656], [3.683, 3.306, 8.835], [4.172, 9.455, 9.451], [5.986, 9.494, 11.354], [8.306, 3.173, 13.776], [9.658, 6.107, 10.938], [2.924, 3.949, 10.155], [4.75, 7.222, 10.667], [0.199, 6.823, 6.406], [8.494, 9.266, 6.978], [4.538, 7.1, 5.928], [6.724, 8.22, 5.407], [2.287, 2.631, 10.866], [2.058, 3.503, 13.239], [7.877, 6.436, 7.041], [0.592, 8.653, 8.972], [1.648, 5.016, 9.959], [10.077, 9.801, 9.456], [9.007, 0.392, 9.957], [0.816, 6.203, 10.797], [7.444, 9.475, 12.064], [7.638, 0.006, 9.216], [8.191, 6.401, 11.621], [7.159, 9.754, 13.695], [3.407, 5.007, 6.908], [8.854, 4.558, 8.836], [4.098, 5.547, 13.557], [5.357, 8.448, 6.345], [9.026, 5.057, 15.539], [4.016, 9.436, 6.687], [4.676, 10.494, 13.618], [8.147, 7.855, 6.196], [7.968, 3.675, 6.577], [6.979, 1.038, 6.869], [7.304, 10.127, 7.69], [1.652, 2.242, 12.302], [5.314, 5.756, 10.317], [9.793, 7.722, 14.988], [4.506, 4.257, 7.823], [0.11, 7.644, 7.808], [5.345, 5.358, 8.737], [8.082, 8.014, 11.786], [3.329, 9.028, 8.136], [9.567, 7.525, 5.428], [6.842, 2.643, 7.205], [8.381, 3.422, 11.203], [8.024, 5.804, 13.124], [3.389, 9.096, 11.915], [9.352, 3.197, 12.49], [4.189, 4.705, 10.925], [1.349, 5.475, 14.809], [6.882, 5.79, 10.817], [1.243, 4.909, 13.338], [2.579, 9.343, 14.529], [2.267, 0.858, 12.823], [10.313, 3.554, 26.591], [2.77, 0.67, 19.076], [4.492, 1.341, 17.84], [10.311, 10.245, 25.066], [5.062, 9.127, 24.779], [6.746, 4.784, 22.804], [4.875, 7.21, 22.63], [5.061, 6.405, 24.579], [5.062, 3.875, 24.769], [6.809, 3.556, 26.589], [4.505, 0.695, 20.336], [8.561, 9.13, 24.773], [4.95, 0.737, 22.368], [6.811, 4.994, 25.059], [10.314, 6.361, 26.531], [10.309, 1.112, 26.543], [4.18, 3.953, 20.204], [1.56, 9.125, 24.774], [10.365, 5.015, 22.904], [9.71, 4.019, 20.151], [1.56, 7.653, 26.163], [3.24, 10.451, 22.959], [0.135, 6.072, 16.221], [8.562, 3.88, 24.777], [8.429, 9.409, 21.359], [5.277, 6.077, 21.065], [5.499, 7.818, 13.846], [5.505, 9.525, 19.676], [5.069, 1.154, 24.582], [8.561, 6.407, 24.576], [3.308, 8.801, 26.593], [10.422, 10.389, 22.983], [1.846, 2.35, 19.272], [8.348, 2.534, 22.094], [3.245, 9.006, 16.644], [1.561, 2.406, 26.168], [8.557, 7.797, 22.5], [5.061, 7.654, 26.166], [4.254, 6.604, 16.011], [1.452, 7.912, 16.188], [10.314, 4.992, 25.06], [3.312, 6.358, 26.535], [1.566, 6.402, 24.577], [10.31, 8.802, 26.59], [3.311, 10.239, 25.065], [1.579, 9.417, 22.213], [6.811, 6.362, 26.534], [6.812, 8.803, 26.592], [8.562, 1.16, 24.582], [0.966, 4.117, 19.422], [1.563, 3.873, 24.773], [9.688, 1.095, 20.427], [3.313, 3.552, 26.59], [3.312, 4.991, 25.06], [8.56, 7.657, 26.162], [5.063, 2.408, 26.164], [3.314, 1.11, 26.534], [8.65, 0.685, 22.422], [1.557, 1.153, 24.585], [5.154, 8.981, 21.46], [2.237, 10.495, 17.25], [6.812, 10.245, 25.067], [8.709, 4.463, 21.829], [3.432, 5.332, 22.937], [6.906, 7.063, 16.052], [8.562, 2.407, 26.168], [6.758, 0.165, 22.96], [5.116, 2.742, 22.228], [6.816, 1.112, 26.542], [6.72, 7.745, 23.098], [3.998, 9.022, 18.519], [1.632, 6.143, 22.431], [5.169, 6.205, 14.638], [6.332, 1.69, 15.727], [0.612, 8.855, 13.004], [9.2, 7.026, 17.605], [7.158, 0.273, 19.244], [5.474, 4.256, 21.266], [0.56, 8.893, 14.684], [9.656, 9.335, 18.789], [0.79, 5.09, 17.732], [8.927, 0.343, 19.094], [8.436, 1.128, 15.352], [3.997, 3.226, 15.788], [1.538, 6.091, 12.26], [2.885, 7.836, 22.423], [6.002, 3.728, 17.594], [6.835, 3.911, 20.318], [1.589, 5.59, 20.538], [10.427, 10.389, 15.127], [7.76, 7.94, 17.224], [9.249, 1.327, 17.756], [10.226, 7.235, 19.834], [10.234, 4.478, 12.908], [5.156, 9.372, 15.879], [5.204, 2.511, 16.736], [6.415, 4.854, 14.812], [0.297, 7.79, 22.215], [1.782, 10.016, 20.377], [8.504, 6.405, 21.183], [6.772, 8.087, 18.647], [8.057, 9.47, 16.57]]}, "structure_after_r2SCAN": {"cell_angstrom": [10.5, 10.5, 32.0], "elements": "O O O O O O Si Si O Si Si O Si Si O O O Si O O O O O Si O Si O O O O O O Si O O Si Si Si O Si O O O O Si O O O Si O O Si Si Si O Si O O O Si O Si O O O Si O O O Si O O O Hf O Hf O O Hf O O O O O Hf Hf O O O O O O Hf O Hf O O O O Hf O O O O O O Hf Hf Hf Hf O O Hf O O O Hf Hf O O O Hf O O O Hf Hf Hf O Hf O O O Hf Hf O O Hf O O O O O Hf Tc O O O O Tc Tc O O Tc Na O O O O O O O Tc O Na O O Tc O O O O O O", "tags": "010010110101110000001111100001100101110110010101000011100010001111111111211221122212122212112112111122211112121122222122212122222121121112112111111111111111111111111111111111", "positions_angstrom": [[6.141, 8.973, 7.702], [10.551, 2.094, 12.326], [9.391, 1.949, 9.462], [10.166, 5.298, 6.656], [1.09, 7.697, 10.176], [6.963, 2.756, 8.815], [8.364, 3.209, 9.592], [3.26, 10.15, 13.192], [1.742, 6.793, 5.884], [4.625, 8.833, 10.862], [8.683, 5.002, 7.262], [8.522, 0.147, 11.51], [8.135, 4.836, 14.353], [5.75, 9.524, 14.378], [5.403, 3.307, 6.857], [3.148, 7.397, 8.061], [1.824, 9.548, 8.385], [3.17, 6.574, 6.656], [3.683, 3.306, 8.835], [4.172, 9.455, 9.451], [6.021, 9.513, 11.331], [8.393, 3.274, 13.799], [9.691, 6.124, 10.899], [2.944, 3.974, 10.156], [4.781, 7.243, 10.668], [0.199, 6.823, 6.406], [8.494, 9.266, 6.978], [4.538, 7.1, 5.928], [6.724, 8.22, 5.407], [2.304, 2.684, 10.896], [2.104, 3.558, 13.284], [7.877, 6.436, 7.041], [0.592, 8.653, 8.972], [1.674, 5.039, 9.923], [10.077, 9.801, 9.456], [9.012, 0.396, 9.952], [0.85, 6.217, 10.778], [7.476, 9.493, 12.048], [7.638, 0.006, 9.216], [8.229, 6.434, 11.587], [7.222, 9.756, 13.672], [3.407, 5.007, 6.908], [8.854, 4.558, 8.836], [4.193, 5.586, 13.624], [5.357, 8.448, 6.345], [9.153, 5.184, 15.519], [4.016, 9.436, 6.687], [4.772, 10.559, 13.599], [8.147, 7.855, 6.196], [7.968, 3.675, 6.577], [6.979, 1.038, 6.869], [7.304, 10.127, 7.69], [1.702, 2.298, 12.347], [5.336, 5.774, 10.319], [9.87, 7.861, 14.989], [4.506, 4.257, 7.823], [0.11, 7.644, 7.808], [5.345, 5.358, 8.737], [8.127, 8.049, 11.719], [3.329, 9.028, 8.136], [9.567, 7.525, 5.428], [6.842, 2.643, 7.205], [8.424, 3.44, 11.211], [8.092, 5.87, 13.099], [3.444, 9.146, 11.937], [9.411, 3.256, 12.502], [4.208, 4.727, 10.923], [1.416, 5.624, 14.769], [6.91, 5.805, 10.802], [1.31, 4.979, 13.335], [2.68, 9.425, 14.555], [2.351, 0.924, 12.845], [10.429, 3.846, 26.587], [2.924, 0.903, 19.119], [4.588, 1.602, 17.781], [10.427, 10.537, 25.062], [5.177, 9.418, 24.774], [6.877, 5.066, 22.773], [4.966, 7.441, 22.63], [5.176, 6.696, 24.575], [5.178, 4.167, 24.765], [6.925, 3.847, 26.584], [4.677, 0.912, 20.306], [8.677, 9.422, 24.769], [5.073, 1.069, 22.393], [6.927, 5.285, 25.055], [10.43, 6.653, 26.527], [10.425, 1.403, 26.538], [4.363, 4.243, 20.119], [1.676, 9.417, 24.77], [10.484, 5.298, 22.896], [9.91, 4.288, 20.158], [1.676, 7.944, 26.159], [3.359, 10.763, 22.944], [0.259, 6.2, 16.246], [8.678, 4.172, 24.773], [8.508, 9.677, 21.346], [5.415, 6.358, 21.033], [5.527, 7.876, 13.89], [5.652, 9.724, 19.742], [5.185, 1.446, 24.578], [8.677, 6.699, 24.572], [3.424, 9.093, 26.589], [10.53, 10.66, 22.972], [2.031, 2.579, 19.345], [8.486, 2.794, 22.027], [3.352, 9.158, 16.727], [1.677, 2.698, 26.163], [8.684, 8.055, 22.496], [5.176, 7.946, 26.162], [4.347, 6.682, 16.076], [1.536, 8.041, 16.233], [10.429, 5.283, 25.056], [3.428, 6.65, 26.531], [1.682, 6.694, 24.573], [10.425, 9.094, 26.586], [3.427, 10.531, 25.061], [1.707, 9.699, 22.243], [6.926, 6.653, 26.53], [6.927, 9.095, 26.587], [8.678, 1.451, 24.578], [1.172, 4.37, 19.476], [1.679, 4.165, 24.769], [9.827, 1.289, 20.413], [3.428, 3.844, 26.586], [3.428, 5.283, 25.056], [8.676, 7.949, 26.157], [5.179, 2.699, 26.16], [3.43, 1.402, 26.53], [8.758, 0.964, 22.431], [1.673, 1.444, 24.58], [5.266, 9.209, 21.502], [2.384, 10.67, 17.273], [6.927, 10.537, 25.062], [8.84, 4.734, 21.81], [3.549, 5.63, 22.924], [6.995, 7.17, 16.064], [8.678, 2.699, 26.164], [6.866, 0.457, 22.949], [5.276, 3.032, 22.168], [6.932, 1.404, 26.538], [6.835, 7.996, 23.087], [4.178, 9.184, 18.538], [1.74, 6.429, 22.432], [5.248, 6.272, 14.707], [6.473, 1.829, 15.708], [0.724, 8.979, 13.025], [9.309, 7.173, 17.594], [7.304, 0.454, 19.197], [5.648, 4.541, 21.189], [0.669, 8.988, 14.706], [9.776, 9.496, 18.791], [0.956, 5.234, 17.713], [9.073, 0.519, 19.093], [8.642, 1.333, 15.523], [4.215, 3.512, 15.744], [1.609, 6.122, 12.216], [2.994, 8.117, 22.443], [6.23, 3.883, 17.577], [7.04, 4.231, 20.268], [1.746, 5.918, 20.51], [10.589, 10.498, 15.168], [7.861, 8.072, 17.216], [9.405, 1.488, 17.74], [10.386, 7.474, 19.878], [10.308, 4.542, 12.869], [5.255, 9.486, 15.894], [5.378, 2.722, 16.699], [6.535, 4.959, 14.85], [0.412, 8.073, 22.207], [1.926, 10.264, 20.388], [8.638, 6.68, 21.163], [6.912, 8.247, 18.644], [8.172, 9.588, 16.541]]}, "run_times": ["melt and quench of 2 cells with the learned potential PET-MAD, 64 runs (174 atoms): 2,402 to 5,936 s each on 4 vCPUs (AMD EPYC, Intel Xeon).", "r²SCAN relaxation, 128 runs (174 atoms): 200 to 1,229 s each on 16 vCPUs (AMD EPYC, Intel Xeon).", "HSE06 single point, 3 runs (174 atoms): 1,116 to 1,695 s each on 16 vCPUs (Intel Xeon)."]}